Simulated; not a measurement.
{"formula": "C30H24Mo4N6Ni2O14", "space_group": "P-1", "property": "Bader charges", "method": {"name": "r²SCAN+rVV10, with Bader's analysis of the density", "program": "our DFT code", "known_error": "In our tests on over 100 crystals, our DFT code's and VASP's mean charges of an element differed by 0.01 e in the median, and by about 0.3 e at most, in perchlorates, where our DFT code's match a calculation with all the electrons."}, "notes": ["Sites are numbered by element in the order of the structure's list, and are given only where an element's atoms differ by 0.05 e or more.", "A Bader charge is not an oxidation state: in a salt it's usually smaller, and in an alloy it also counts how the atoms share the space.", "Our own script averages the atoms' charges, and gives any maximum of the density on a bond between two like atoms of a non-metal or metalloid to those atoms.", "The remaining notes are on the crystal's structure and ground state.", "Without a U, the gap in r²SCAN+rVV10 of a compound with moments on an open d shell can be several times too narrow.", "r²SCAN+rVV10 can choose the wrong magnetic order, or give one to a crystal that really has none."], "caution": "The crystal's structure or ground state is in some doubt; see the notes after the results.", "structure": {"cell": {"a": 7.085, "b": 10.976, "c": 11.191, "alpha": 98.16, "beta": 90.25, "gamma": 105.71}, "sites": [["N", "2i", 0.0023, 0.276, 0.297], ["N", "2i", 0.1848, 0.1874, 0.0081], ["N", "2i", 0.2219, 0.1634, 0.5477], ["H", "2i", 0.0421, 0.7291, 0.9713], ["H", "2i", 0.0408, 0.2566, 0.6423], ["H", "2i", 0.0764, 0.5919, 0.3699], ["H", "2i", 0.1871, 0.6125, 0.6751], ["H", "2i", 0.1639, 0.4911, 0.028], ["H", "2i", 0.212, 0.1772, 0.2711], ["H", "2i", 0.3041, 0.4529, 0.7142], ["H", "2i", 0.2948, 0.7277, 0.4803], ["H", "2i", 0.3407, 0.6661, 0.0182], ["H", "2i", 0.4321, 0.1232, 0.9921], ["H", "2i", 0.4269, 0.0825, 0.4655], ["H", "2i", 0.4911, 0.3671, 0.3152], ["Ni", "1a", 0, 0, 0], ["Ni", "1b", 0, 0, 0.5], ["Mo", "2i", 0.2537, 0.9086, 0.7259], ["Mo", "2i", 0.2568, 0.8967, 0.2243], ["C", "2i", 0.0334, 0.6101, 0.6754], ["C", "2i", 0.1147, 0.29, 0.0183], ["C", "2i", 0.114, 0.5025, 0.3507], ["C", "2i", 0.1901, 0.2655, 0.6163], ["C", "2i", 0.1888, 0.2712, 0.2938], ["C", "2i", 0.232, 0.4132, 0.0167], ["C", "2i", 0.3096, 0.4991, 0.3486], ["C", "2i", 0.3383, 0.3755, 0.6551], ["C", "2i", 0.3451, 0.3798, 0.3185], ["C", "2i", 0.3784, 0.2072, 0.9971], ["C", "2i", 0.4058, 0.1682, 0.5177], ["C", "2i", 0.4343, 0.435, 0.0024], ["C", "2i", 0.4384, 0.7246, 0.4498], ["C", "2i", 0.4704, 0.6166, 0.3803], ["C", "2i", 0.4944, 0.6728, 0.0065], ["O", "2i", 0.1181, 0.9558, 0.8457], ["O", "2i", 0.1359, 0.9641, 0.3415], ["O", "2i", 0.173, 0.9074, 0.5754], ["O", "2i", 0.1645, 0.7326, 0.2055], ["O", "2i", 0.2122, 0.9499, 0.089], ["O", "2i", 0.3872, 0.8022, 0.7471], ["O", "2i", 0.4748, 0.0616, 0.7403]], "relaxed_in": "r²SCAN+rVV10", "starting_structure": "a measured one from the Crystallography Open Database"}, "values": {"mean_charges_e": {"N": -1.33, "H": 0.09, "Ni": 1.38, "Mo": 2.7, "C": 0.21, "O": -1.01}, "charges_of_unlike_sites_e": {"H1": 0.09, "H2": 0.11, "H3": 0.08, "H4": 0.09, "H5": 0.07, "H6": 0.12, "H7": 0.06, "H8": 0.09, "H9": 0.08, "H10": 0.11, "H11": 0.1, "H12": 0.1, "C1": 0.52, "C2": 0.55, "C3": -0.01, "C4": 0.54, "C5": 0.54, "C6": -0.02, "C7": -0.01, "C8": -0.02, "C9": -0.02, "C10": 0.56, "C11": 0.56, "C12": -0.01, "C13": -0.01, "C14": 0.0, "C15": -0.01, "O1": -1.0, "O2": -1.02, "O3": -1.01, "O4": -0.95, "O5": -1.02, "O6": -0.95, "O7": -1.13}, "mean_basin_volumes_Å3": {"N": 12.3, "H": 5.8, "Ni": 8.6, "Mo": 10.8, "C": 10.5, "O": 16.5}}, "ground_state": {"method": "r²SCAN+rVV10", "program": "our DFT code", "energy_above_hull_meV_per_atom": 188, "magnetic_order": "ferromagnetic", "kind_of_order_is_decided_in_this_method": false}, "notes_on_the_results": {"notes": ["The remaining notes are on the crystal's structure and ground state.", "The magnetic order is undecided, since the lowest states are too close to rank with confidence."]}, "run_times": {"this_property": ["Our DFT code, r²SCAN+rVV10 single point with Bader charges (80 atoms, 48 k-points, spin-polarised): 4.0 min on 16 vCPUs (AMD EPYC)."]}}